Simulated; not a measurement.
{"formula": "TiMo2Ga2", "space_group": "P4/mbm", "property": "optical response and colour of a metal", "method": {"name": "r²SCAN", "program": "dft", "known_error": "In our tests on 21 metals, its reflectance near 633 nm missed the measured one by 4 percentage points in the median, but by 19 to 28 in copper, TiN and AuAl₂, and in an earlier test by 38 in VN."}, "notes": ["The spectrum is that of independent particles, without local fields or spin–orbit coupling. The free electrons' damping isn't calculated, but taken as 0.1 eV. The transitions between bands are smeared by 0.1 eV, and their lifetimes, which would smooth peaks and dips, are left out.", "A reflectance is a flat surface's at normal incidence, and the colour is that of its mirror reflection in daylight. They and ε are means over polarisations. The film is free-standing and has that mean ε, and the sunlight is AM1.5G. The sphere is far smaller than the wavelength, and a value for a range is a mean over photon energy.", "The lowest plasmon is taken as the first energy at which ε₁ rises through zero with an ε₂ under 2, or under 5 if that zero is sharp. The strongest peak of energy loss can lie far higher. Over 8 eV ε₁ often grazes zero, so the plasmon can be many eV wide, and another zero could have counted. Its energy hasn't been tested against measurement."], "values": {"unscreened_plasma_energy_of_free_electrons_eV": 2.14, "least_unscreened_plasma_energy_over_polarisations_eV": 1.96, "polarisation_of_plasmon_and_onset": "along c", "lowest_plasmon_eV": 19.5, "interband_onset_eV": null, "reflectance_percent": {"450 nm": 52, "550 nm": 49, "633 nm": 51, "650 nm": 51}, "permittivity_at_633_nm": {"ε1": 9.1, "ε2": 23}, "interband_ε2": {"0.5 eV": 41, "0.75 eV": 34, "1 eV": 25, "1.25 eV": 24, "1.5 eV": 26, "2 eV": 23, "3 eV": 18, "5 eV": 12}, "colour_CIELAB": {"L*": 76, "a*": 2, "b*": -2, "C*": 3}, "sunlight_absorbed_by_an_opaque_piece_percent": 47, "daylight_through_a_10_nm_film_percent": 21, "width_of_hyperbolic_range_eV": 0.0, "absorption_of_a_small_sphere_in_water_um2_per_um3": {"400 to 700 nm": 10, "700 to 1350 nm": 4.0}, "mean_interband_ε2_from_800_to_2500_nm": 29}, "structure": {"cell": {"a": 6.69, "c": 3.422}, "sites": [["Ti", "2a", 0, 0, 0], ["Mo", "4h", 0.1736, 0.6736, 0.5], ["Ga", "4g", 0.3718, 0.8718, 0]], "relaxed_in": "r²SCAN", "starting_structure": "a calculated one from the Alexandria database"}, "ground_state": {"method": "r²SCAN", "program": "dft", "energy_above_hull_meV_per_atom": 75, "magnetic_order": "none"}, "notes_on_the_results": {"notes": ["The free electrons' plasma energy is 2.14 eV (2.0 across c and 2.5 along c). The plasmon is given for light polarised along c, where the crystal conducts best. That polarisation's ε₁ first rises through zero at 0.98 eV, but with an ε₂ of 24 that is too damped to count as a plasmon. The lowest zero that is sharp, or has little loss, is the plasmon at 19.50 eV.", "For light polarised along c, the ε₂ of the transitions between bands is already over 1 at 0.3 eV, the lowest energy that is looked at, so no onset is given. A clear window, in which it stays under 1 just above the plasmon, is looked for only where the plasmon lies under 5 eV.", "At 633 nm, depending on the polarisation, it reflects 54% across c and 45% along c, a contrast of 8 points by the unrounded values.", "The absorption of a small sphere of it in water has no strong, clear peak between 0.5 and 5 eV, but rises to 46 μm² per μm³ by 5 eV. The sphere's plasmon needs ε₁ near −3.5 and a small ε₂.", "From 2.77 eV to 3.90 eV, ε₁ is negative for one polarisation and positive for another, and that is the widest of several such stretches. But to count as hyperbolic it has to be larger in size than ε₂ in both, and no such range is 0.05 eV wide. Within that stretch it comes nearest at 3.84 eV, where ε is −1.6 + 14i across c and 3.5 + 24i along c."]}, "run_times": {"this_property": ["r²SCAN single point with independent-particle optics (10 atoms, 400 k-points, 200-point k-mesh for the optics, 146 bands, k·p interpolation between the k-points): 95 s on 4 vCPUs (Intel Xeon)."]}}